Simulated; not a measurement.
{"formula": "Ni3Pd", "space_group": "I4/mmm", "property": "magnetic ground state among collinear orders", "method": {"name": "r²SCAN", "program": "dft", "known_error": "On metals of V to Ni other than oxides and halides in our tests, it told rightly whether a magnet has a net moment or is an antiferromagnet in 82 of 96, made strong magnets' net moments 14% too large on average, and gave moments to 13 of 22 that have no magnetic order. Its competing phases and elements may have used one too. Put on one zero, their energies agreed within 0.13 meV per atom in nine of ten, but about one magnetic run in fifty ended in another state."}, "notes": ["The moments are spins alone, and a site's is that within a sphere whose radius is about 0.4 of its atom's shortest bond.", "A label such as Ni1 counts that element's sites, in the structure's order.", "Moments that are too large can reverse the polarisation's sign, as they do in iron.", "In our tests r²SCAN made most magnetic metals' net moments too large, a few by over half. A weak moment can be several times too large, and even a large one may not be real."], "caution": "Some of these results are doubtful; see the notes after them.", "values": {"magnetic_order": "ferromagnetic", "kind_of_order_is_decided_in_this_method": true, "net_moment_μB_per_formula_unit": 2.69, "magnetisation_T": 0.67, "site_moments_μB": {"Ni1": 0.88, "Ni2": 0.87, "Pd": 0.3}, "spin_polarisation_at_fermi_level_percent": -78, "list_of_orders": [{"order": "parallel spins", "energy_meV_per_magnetic_atom": 0}, {"order": "spins opposed in 1/4 of the Ni1–Ni2 pairs at 2.55 Å, 1/4 of the Ni2–Ni2 pairs at 2.55 Å and half at 3.61 Å", "energy_meV_per_magnetic_atom": 66}, {"order": "spins opposed in half of the Ni1–Ni2 pairs at 2.55 Å, none of the Ni2–Ni2 pairs at 2.55 Å and 1/3 at 3.61 Å", "energy_meV_per_magnetic_atom": 87}]}, "measured": ["Measured on Ni0.75Pd0.25 (alloy, Fm-3m): saturation moment per atom 0.59 μB."], "structure": {"cell": {"a": 3.61, "c": 7.205}, "sites": [["Ni", "2a", 0, 0, 0], ["Ni", "4d", 0, 0.5, 0.25], ["Pd", "2b", 0, 0, 0.5]], "relaxed_in": "r²SCAN", "starting_structure": "a calculated one from the Alexandria database"}, "ground_state": {"method": "r²SCAN", "program": "dft", "energy_above_hull_meV_per_atom": 48}, "notes_on_the_results": {"notes": ["By their coarse meshes of k-points, the list's energies can be several meV off.", "The polarisation is averaged over about 0.1 eV, and is negative since it favours the minority spin.", "This is the lowest state found from 12 collinear starts. The list's distances and energies, per Ni, are from rougher runs with fewer k-points, on the structure relaxed from parallel spins. With the two compared states relaxed and with the full k-points, the best other state of short period lies 85 meV per Ni higher. An order that turns over less often, as with two layers up and two down, lies closer to parallel spins, at +66 meV per Ni in the rougher runs, but isn't counted as the best other state. The list leaves out further states, from +90 up."]}}